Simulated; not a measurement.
{"formula": "Na2CeCoF8", "space_group": "P2/m", "property": "effective masses", "method": {"name": "r²SCAN+U without spin–orbit coupling or phonons, as the bare bands' conductivity masses, averaged over each edge's carriers at 300 K", "program": "The DFT code and BoltzTraP2 26.3.1"}, "notes": ["A carrier's mass is the harmonic mean over directions.", "The distance to the next band is the least at one k-point, among the states within 0.1 eV of the edge.", "The moments are held in their order, which a real crystal may have lost at 300 K. Another order, even of nearly the same energy, can halve or double a heavy mass.", "Values are capped at 50 mₑ. A heavier mass is only rough, and the interpolation's noise can make it far too light.", "These masses can depend strongly on the U, and with the same U two codes differed by a quarter in one of our tests. Real carriers in such a crystal may hop as small polarons, which are left out.", "The remaining notes are on the crystal's structure and ground state.", "In our tests on five chlorides and bromides, the gap in r²SCAN with a U was up to 1.5 eV too narrow. We have tested no fluoride, whose gap may be several eV too narrow.", "r²SCAN+U can choose the wrong magnetic order, or give one to a crystal that really has none."], "caution": "Some of these results are doubtful; see the notes after them.", "structure": {"cell": {"a": 3.86, "b": 7.381, "c": 5.412, "beta": 93}, "sites": [["Na", "2i", 0, 0.2784, 0], ["Ce", "1g", 0.5, 0, 0.5], ["Co", "1h", 0.5, 0.5, 0.5], ["F", "2m", 0.0049, 0, 0.261], ["F", "2n", 0.0723, 0.5, 0.2788], ["F", "4o", 0.4682, 0.2453, 0.7322]], "relaxed_in": "r²SCAN+U (U = 1 eV on Ce and 2.3 eV on Co)", "starting_structure": "a calculated one from the Alexandria database"}, "values": {"electron_mass_mₑ": 17, "electron_masses_by_direction_mₑ": {"along a": 5.7, "normal to the ab plane": "over 50", "along b": "over 50"}, "electron_density_of_states_mass_mₑ": 22, "effective_density_of_conduction_states_at_300_K_per_cm3": 2.6e+21, "distance_to_the_next_conduction_band_of_its_spin_eV": 0.02, "hole_mass_mₑ": "over 50", "hole_masses_by_direction_mₑ": {"at 9° from [101]": "over 50", "at 10° from [10−1]": "over 50", "along b": "over 50"}, "hole_density_of_states_mass_mₑ": 27, "effective_density_of_valence_states_at_300_K_per_cm3": 3.6e+21, "distance_to_the_next_valence_band_of_its_spin_eV": 0.05}, "ground_state": {"method": "r²SCAN+U", "program": "dft", "energy_above_hull_meV_per_atom": 80, "magnetic_order": "antiferromagnetic"}, "notes_on_the_results": {"notes": ["Electrons: 5.74 mₑ along a, over 1700 normal to the ab plane and over 1700 along b, with a harmonic mean of 17.2. Their density-of-states mass, with all bands and valleys, is 21.9 mₑ. At the edge's own wavevector, the next band of its spin lies 0.14 eV higher. Among the states within 0.1 eV of the edge, that vertical distance falls to about 0.02 eV.", "Holes: 66 mₑ at 9° from [101], 340 at 10° from [10−1] and 3400 along b, with a harmonic mean of 160. Their density-of-states mass, with all bands and valleys, is 27.2 mₑ. At the edge's own wavevector, the next band of its spin lies 0.15 eV lower. Among the states within 0.1 eV of the edge, that vertical distance falls to about 0.05 eV.", "The gap of these bands, 0.78 eV, is well under HSE06's, 1.81, but HSE06 can overstate the gaps of such compounds, so either may be the nearer.", "The conduction band may be cerium's 4f, which r²SCAN misplaces.", "The magnetic cell is twice as large as the crystal's primitive cell. That folds the bands, so the next band can be the same one, brought from another wavevector."], "on_the_method": {"known_error": "We have no test on magnets or on bands as narrow as its electrons' and holes', whose masses depend strongly on the functional and the U, and whose real carriers often hop as small polarons."}}, "run_times": {"this_property": ["r²SCAN+U single point with band energies, 5 runs (24 atoms, 128 k-points, spin-polarised): from 66 s (bands at 62 k-points) to 2.7 min (bands at 320 k-points) on 16 vCPUs (Intel Xeon), summing to 8.8 min.", "BoltzTraP2, band interpolation and Boltzmann transport (24 atoms, 28 bands, 207 irreducible k-points): 10 s on 4 vCPUs (Intel Xeon).", "Together these used 2.4 vCPU-hours."]}}